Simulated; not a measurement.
{"formula": "VP4O12", "space_group": "C2/c", "property": "refractive index and optical absorption", "method": {"name": "r²SCAN+U by independent particles, moved to HSE06's gap, without excitons, local fields, phonons or spin–orbit coupling", "program": "dft", "known_error": "We have no test on magnets, and in our tests on 54 other crystals with direct gaps over 1.2 eV, it missed the refractive index measured below the gap by 3% on average."}, "notes": ["In a magnet one shift for all transitions is crude, and those within an ion's own shell, which colour many such crystals, are missing.", "The onsets share the error of HSE06's gap. In our tests on seven magnetic oxides of Ti or V, HSE06's gap was 0.9 to 2.2 eV wider than the measured one.", "Coordinates of k are in the reciprocal axes of the conventional cell.", "The remaining notes are on the crystal's structure and ground state.", "r²SCAN+U can choose the wrong magnetic order, or give one to a crystal that really has none.", "A U can give moments to a compound with one d electron that really has none, as it does the metal SrVO₃, and VO₂, whose ions really pair."], "caution": "The crystal's structure or ground state is in some doubt; see the notes after the results.", "structure": {"cell": {"a": 9.253, "b": 13.603, "c": 7.477, "beta": 112.54}, "sites": [["V", "4e", 0, 0.1365, 0.25], ["P", "8f", 0.0509, 0.3373, 0.0918], ["P", "8f", 0.1376, 0.0786, 0.6992], ["O", "4e", 0, 0.391, 0.25], ["O", "4e", 0, 0.8743, 0.25], ["O", "8f", 0.0633, 0.3465, 0.604], ["O", "8f", 0.1073, 0.2341, 0.1791], ["O", "8f", 0.1197, 0.031, 0.1905], ["O", "8f", 0.1441, 0.1259, 0.5212], ["O", "8f", 0.212, 0.3933, 0.1211]], "relaxed_in": "r²SCAN+U (U = 1 eV on V)", "starting_structure": "a calculated one from the Alexandria database"}, "values": {"refractive_index_at_long_wavelengths": 1.72, "electronic_permittivity": 2.96, "refractive_index_at_589_nm": 1.77, "refractive_index_at_589_nm_by_polarisation": {"nearly perpendicular to the bc plane": 1.68, "at 8° from c": 1.78, "along b": 1.84}, "birefringence_at_long_wavelengths": 0.126, "birefringence_at_589_nm": 0.158, "abbe_number": 18, "onset_of_direct_absorption_at_1_per_μm_eV": 2.9, "onset_above_band_gap_eV": 0.0, "onset_of_direct_absorption_at_10_per_μm_eV": 3.74, "direct_absorption_at_589_nm_per_μm": 0, "efficiency_of_an_ideal_solar_cell_0.5_μm_thick_by_direct_absorption_percent": 3.8}, "ground_state": {"method": "r²SCAN+U", "program": "dft", "energy_above_hull_meV_per_atom": 29, "magnetic_order": "antiferromagnetic", "kind_of_order_is_decided_in_this_method": false}, "notes_on_the_results": {"notes": ["Every transition is moved up by 1.44 eV, which makes the least direct gap 2.90 eV, as in HSE06. That is also its band gap.", "The transition across r²SCAN+U's least direct gap, at a point near k = (0.5, 0, −0.5), is weak: its Kane energy 2|p|²/m is 0.01 eV, as a mean over polarisations. That is summed over the 2 transitions within about 0.03 eV of the lowest. No transition at that point up to 3.0 eV higher has a mean Kane energy of 1 eV.", "Some polarisation reaches 1 per μm at 2.90 eV, and at 3.64 eV all of them do, a spread of 0.74 eV. The first polarisation lies at 21° from c and the last nearly perpendicular to the bc plane, 75° apart. In between, the strongest absorption falls back to 0.01 per μm, at 3.05 eV.", "Up to 10 eV, the mean ε₂, smoothed by 0.1 eV, has 5 peaks, of which the lowest in energy and the most prominent are 1.1 at 3.8 eV, 1.3 at 4.7 eV, 1.5 at 5.2 eV and 1.5 at 7.4 eV.", "Sunlight (AM1.5G) offers 2.4 mA/cm² above the band gap of 2.90 eV, of which a film 500 nm thick on a mirror, with no reflection at its front, absorbs 1.6. With only the radiative loss of a perfect absorber with that gap, a film's efficiency would be 3.8%.", "The remaining notes are on the crystal's structure and ground state.", "Another structure of this formula, one from the Materials Project in space group Pbcn, lies 10 meV per atom below the crystal.", "The magnetic order is undecided, since the lowest states are too close to rank with confidence.", "The gap depends on the order: in r²SCAN+U and on the same k-points, another state, with a net moment of 1.0 μB per formula unit, has a gap that is 0.15 eV narrower."]}, "run_times": {"this_property": ["HSE06 single point with band energies (34 atoms, 3×3×3 k-mesh, bands at 7 k-points, spin-polarised): 1.7 min on 16 vCPUs (AMD EPYC).", "r²SCAN+U single point with independent-particle optics (34 atoms, 96 k-points, 24-point k-mesh for the optics, 211 bands, k·p interpolation between the k-points, spin-polarised): 1.8 min on 16 vCPUs (Intel Xeon).", "r²SCAN+U single point with independent-particle optics (34 atoms, 96 k-points, 1 k-point for the optics, 53 empty bands, spin-polarised): 3.3 min on 16 vCPUs (Intel Xeon).", "Together these used 1.8 vCPU-hours."]}}